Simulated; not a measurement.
{"formula": "CaRh2In2", "space_group": "P4/mbm", "property": "relaxed structure and formation energy", "method": {"name": "r²SCAN", "program": "dft", "known_error": "On alloys and other crystals with few anions or none in our tests, it missed measured formation enthalpies by 0.05 eV per atom and volumes by 1.5% on average. Its competing phases and elements may have used any of our builds. Put on one zero, their energies agreed within 0.13 meV per atom in nine of ten, but about one magnetic run in fifty ended in another state."}, "notes": ["A learned potential took the relaxation's first steps, and DFT finished it. No distortion of lower symmetry was looked for, except any that an order of spins or orbitals brings, so the crystal may be unstable against one.", "The hull is built from a list of measured and predicted phases of these elements, in the same method. Most of those were relaxed by a learned potential and then loosely by DFT, which in a few left the potential's cell as it was.", "In our tests the cohesive energies of 22 transition metals missed by 0.4 eV per atom on average, and a compound carries its elements' errors in proportion.", "The states at the Fermi level are averaged over about 0.1 eV.", "The formation energy is relative to fcc Ca, fcc Rh and tetragonal In.", "Our list of phases has no other structure of this formula, so none was compared."], "values": {"formation_energy_eV_per_atom": -0.573, "energy_above_hull_meV_per_atom": 12, "cohesive_energy_eV_per_atom": 4.13, "band_gap_eV": 0.0, "states_at_fermi_level_per_eV_per_atom": 0.31, "unenhanced_sommerfeld_coefficient_mJ_per_K2_per_mol_of_atoms": 0.74, "density_g_per_cm3": 8.31, "volume_Å3_per_atom": 19.01, "magnetic_order": "none", "dimensions_of_bonding": 3, "is_polar": false, "nearest_neighbours_Å": {"Rh–In": 2.75, "Ca–Rh": 2.96}, "neighbours": {"Ca": "4 Rh at 2.96 Å, 2 Ca at 3.16 Å and 8 In at 3.36 Å", "Rh": "6 In (2 at 2.75 and 4 at 2.78 Å), 2 Ca at 2.96 Å and 2 Rh at 3.16 Å", "In": "6 Rh (2 at 2.75 and 4 at 2.78 Å), 3 In (2 at 3.16 and 1 at 3.21 Å) and 4 Ca at 3.36 Å"}, "lowest_mixture_of_other_formulas": [{"formula": "CaRh6In5", "space_group": "Cmmm", "share_of_atoms": 0.48, "formation_energy_eV_per_atom": -0.546, "structure_is_from": "Alexandria"}, {"formula": "CaRhIn", "space_group": "Pnma", "share_of_atoms": 0.36, "formation_energy_eV_per_atom": -0.614, "structure_is_from": "the Materials Project"}, {"formula": "CaRhIn2", "space_group": "Pnma", "share_of_atoms": 0.16, "formation_energy_eV_per_atom": -0.633, "structure_is_from": "the Materials Project"}], "energy_above_that_mixture_meV_per_atom": 12}, "structure": {"cell": {"a": 7.759, "c": 3.157}, "sites": [["Ca", "2a", 0, 0, 0], ["Rh", "4g", 0.149, 0.649, 0], ["In", "4h", 0.3538, 0.8538, 0.5]], "relaxed_in": "r²SCAN", "before_relaxation": {"source": "a calculated one from the Alexandria database", "space_group": "P4/mbm", "cell": {"a": 7.821, "c": 3.191}, "sites": [["Ca", "2a", 0, 0, 0], ["Rh", "4g", 0.1472, 0.6472, 0], ["In", "4h", 0.3519, 0.8519, 0.5]]}}, "notes_on_the_results": {"notes": ["The relaxed crystal is itself among the listed phases, one from Alexandria.", "No lower state came from starting with parallel spins."]}, "run_times": {"relaxation_and_ground_state": ["The learned potential PET-MAD, first guess at the structure, which DFT may not use (10 atoms): 15 s on 4 vCPUs (Intel Xeon).", "r²SCAN single point, 5 runs (10 atoms): from 11 s (192 k-points, light settings) to 21 s (192 k-points, spin-polarised, light settings) on 4 vCPUs (AMD EPYC), summing to 87 s.", "r²SCAN relaxation (10 atoms, 192 k-points, 4 steps): 26 s on 4 vCPUs (AMD EPYC).", "r²SCAN single point with band energies (10 atoms, 224 k-points, bands at 138 k-points): 14 s on 16 vCPUs (AMD EPYC).", "Together these used 12 vCPU-minutes."]}}